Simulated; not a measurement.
{"formula": "ZrNi2P2", "space_group": "P-3m1", "property": "magnetic moments under pressure", "method": {"name": "r²SCAN, from cells of slightly less and more volume with the shape and atoms relaxed, at 0 K", "program": "dft", "known_error": "In our tests of r²SCAN on three strongly magnetic metals, the net moment's fall with pressure was within 12% of the measured one in two of them, but three times too small in YFe₂, and in 29 crystals whose d ln m/d ln V was 1 or more, another meta-GGA found no magnetic order in half, and typically differed by a factor of two in the rest."}, "caution": "The crystal's structure or ground state is in some doubt; see the notes after the results.", "values": {"log_moment_slope_with_log_volume": 4.62, "hydrostatic_bulk_modulus_GPa": 169}, "structure": {"cell": {"a": 3.69, "c": 6.066}, "sites": [["Zr", "1a", 0, 0, 0], ["Ni", "2d", "1/3", "2/3", 0.3651], ["P", "2d", "1/3", "2/3", 0.7334]], "relaxed_in": "r²SCAN", "starting_structure": "a calculated one from the Alexandria database"}, "ground_state": {"method": "r²SCAN", "program": "dft", "energy_above_hull_meV_per_atom": 9, "magnetic_order": "antiferromagnetic"}, "notes_on_the_results": {"notes": ["With 2% less and more volume (steps of 0.02 in ln V), and the shape and atoms relaxed, in the same magnetic order, the pressure changes by +3.53 and −3.23 GPa, which is a bulk modulus of 169 GPa. Each 1% of volume changes a by 0.36% and c by 0.28%.", "The integral of the spin density's size, which is 0.12 μB per atom, changes by −9.61% when squeezed and by +8.88% when stretched, so d ln m/d ln V is 4.62.", "The remaining notes are on the crystal's structure and ground state.", "Only some starts reach its moments, and DFT often gives such a metal moments that the real one lacks, so this one's may not be real."]}, "run_times": {"this_property": ["r²SCAN relaxation in a fixed cell, 5 runs (10 atoms, 784 k-points, spin-polarised): from 16 s (2 steps) to 73 s (4 steps) on 16 vCPUs, summing to 3.7 min."]}}